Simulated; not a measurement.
{"formula": "Na2MnCr2Se6", "space_group": "C2/m", "property": "magnetocrystalline anisotropy and orbital moments", "method": {"name": "r²SCAN with spin–orbit coupling, in the projected form, by second variation, without the spins' canting", "program": "dft", "known_error": "On insulators with first-row d³ or high-spin d⁵ ions in our tests, it missed the measured anisotropy by up to 0.35 meV per magnetic atom. On eight of those in the DFT code, second variation missed by up to 0.13 meV, which was half of that crystal's measured value, and gave the wrong sign for one with a tiny anisotropy. r²SCAN has no unique form for spins that can tilt. On 60 random magnets with small cells, in the DFT code but with older PAW data and coarser k-meshes, the spin–orbit part in its multicollinear form, which we trust less, differed from the projected form's by a median of 21%, and had the other sign for 6."}, "notes": ["These values belong to the calculated collinear order, which may well not be the real one, and another order would have others.", "The anisotropy is for 0 K, and includes the dipolar energy. We haven't tested the orbital moments against measurements.", "An element's sites are numbered as they come in the structure.", "The remaining notes are on the crystal's structure and ground state.", "r²SCAN can choose the wrong magnetic order, or give one to a crystal that really has none."], "caution": "Some of these results are doubtful; see the notes after them.", "values": {"anisotropy_constant_MJ_per_m3": 0.072, "anisotropy_energy_meV_per_magnetic_atom": 0.037, "easy_axis": "[0.57 0 1]", "hard_axis": "[1 0 −0.22]", "direction_is_clear_of_the_known_error": false, "spin_magnetisation_T": 0.43, "orbital_moments_μB": {"spins along [0.57 0 1]": {"Mn": 0.029, "Cr": 0.002, "Se1": 0.008, "Se2": 0.008}, "spins along b": {"Mn": 0.025, "Cr": -0.003, "Se1": 0.009, "Se2": 0.007}}}, "structure": {"cell": {"a": 6.389, "b": 11.05, "c": 7.239, "beta": 106.98}, "sites": [["Na", "4g", 0, 0.1656, 0], ["Mn", "2c", 0, 0, 0.5], ["Cr", "4h", 0, 0.3323, 0.5], ["Se", "4i", 0.2633, 0, 0.3011], ["Se", "8j", 0.2307, 0.1645, 0.6985]], "relaxed_in": "r²SCAN", "starting_structure": "a calculated one, made by putting other elements into a structure from the Materials Project or the Crystallography Open Database and relaxing it with the learned potential PET-OMat"}, "ground_state": {"method": "r²SCAN", "program": "dft", "energy_above_hull_meV_per_atom": 3, "magnetic_order": "ferromagnetic", "kind_of_order_is_decided_in_this_method": false}, "notes_on_the_results": {"notes": ["Spin–orbit coupling is added to the collinear state by second variation. In r²SCAN the spin moments within atomic spheres are Mn 3.37, Cr 2.90, Se1 −0.11, Se2 −0.12 μB. The magnetic atoms are taken to be those of Mn and Cr. Without spin–orbit coupling, and on a rough k-mesh, the gap is about 0.3 eV.", "The easiest direction comes out as [0.57 0 1]. Spins along b cost 0.0368 meV per magnetic atom more, and along [1 0 −0.22], the hardest, 0.0513. The barrier between the first two is K = 0.072 MJ/m³, to within about 0.005 from the k-points and their smearing. K is less than semilocal functionals usually miss by in an insulator, so which direction is easier isn't settled.", "In meV per magnetic atom, the energy along b less that along [0.57 0 1] is made of +0.083 from spin–orbit coupling in second variation and −0.047 from the dipolar fields between the atoms (without a sample's shape). Half the change in each element's spin–orbit energy is Na +0.000, Mn −0.015, Cr −0.010, Se +0.111. That splits what two elements cause together equally between them, and would add up to the first part if second order were exact.", "Orbital moments are means over a site's atoms, projected on orthogonalised (Löwdin) atomic orbitals, in second variation, and positive where parallel to the atom's spin.", "The anisotropy field 2|K|/M would be 0.42 T and the hardness 0.70, but no field, magnetic hardness or energy product is given as a value, since K's sign isn't settled.", "The dipolar part is summed over the spin density of the run without spin–orbit coupling. It leaves out each atom's field on itself, taking an atom to be all the points that lie nearest to it. With touching spheres as the atoms, it would be −0.045 meV per magnetic atom, in place of −0.047.", "In its projected form, r²SCAN sees the spin density only along the direction that is being tested, so a tilt of the spins away from that direction has no exchange field. Symmetry lets the spins cant when they lie along some of these directions. The projected form leaves out the energy of that canting, which can exceed the whole anisotropy, and reverse its sign. Second variation in the multicollinear form, which includes canting but can also give an ion a false anisotropy, above all one of spin ½, would make the whole energy along b less that along [0.57 0 1] +0.0277 meV per magnetic atom, in place of +0.0368.", "The finest k-mesh has 504 points, with a smearing of 0.05 eV. The directions are compared by their free energies at that smearing. The PAW data and the cutoff, of 528 eV, are the defaults of the DFT code.", "The remaining notes are on the crystal's structure and ground state.", "The magnetic order is undecided, since the lowest states are too close to rank with confidence.", "The gap depends on the order: in r²SCAN and on the same k-points, another state, with opposed spins and no net moment, has a gap that is 0.14 eV wider.", "Calculated moments can open a gap as narrow as this crystal's in one that is really a metal, as r²SCAN's do in TaSe₂, though a real gap may also be wider."]}, "run_times": {"this_property": ["r²SCAN single point (11 atoms, 63 k-points, spin-polarised): 32 s on 4 vCPUs (Intel Xeon).", "NumPy and SciPy, dipolar sum over the spin density: 11 s on 4 vCPUs (Intel Xeon).", "r²SCAN single point with force-theorem magnetic anisotropy, continued from the converged state, 2 runs (11 atoms, 63 k-points, 504-point k-mesh for the non-self-consistent bands, spin-polarised): 5.5 to 9.3 min each on 4 vCPUs (Intel Xeon).", "Together these used 62 vCPU-minutes."]}}